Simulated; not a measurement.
{"formula": "La4SbTeS2", "space_group": "Imma", "property": "Mössbauer parameters", "of": {"nucleus": "121Sb"}, "method": {"name": "r²SCAN+rVV10", "program": "dft", "known_error": "In our tests its isomer shifts missed 16 measured ones by 0.5 mm/s on average, and its quadrupole couplings missed 83 measured ones of various elements, three of them Sb's, by 10% in the median."}, "notes": ["The parameters are for atoms at rest. Velocities are for the γ ray of 37.13 keV. The coupling is eQVzz, for the ground level's tabulated quadrupole moment Q of −543 mb (Stone, IAEA, INDC(NDS)-0833, 2021).", "The isomer shift is against InSb, from the density at the nucleus by a straight line that is fitted to the measured shifts of 16 sites. In our tests that line put InSb itself at +0.47 mm/s, and not at zero. How well it ranks similar crystals hasn't been tested.", "Spin–orbit coupling is left out, which can move the gradients at and beside Sb and Te. In our tests it moved some heavy elements' by next to nothing, and Bi's in Bi₂Se₃ by over half."], "caution": "Some of these results are doubtful; see the notes after them.", "structure": {"cell": {"a": 8.687, "b": 8.798, "c": 12.373}, "sites": [["La", "8h", 0, 0.0233, 0.7418], ["La", "8i", 0.2336, 0.25, 0.5115], ["Sb", "4a", 0, 0, 0], ["Te", "4c", 0.25, 0.25, 0.25], ["S", "4b", 0, 0, 0.5], ["S", "4d", 0.25, 0.25, 0.75]], "relaxed_in": "r²SCAN+rVV10", "starting_structure": "a calculated one from the Alexandria database"}, "values": {"sites": {"Sb": {"isomer_shift_mm_per_s": 1.19, "quadrupole_coupling_mm_per_s": 0.5, "Vzz_1e21_V_per_m2": -1.14, "asymmetry": 0.69, "Vzz_axis": "at 49° to its shortest bond (to La)"}}}, "ground_state": {"method": "r²SCAN+rVV10", "program": "dft", "energy_above_hull_meV_per_atom": 41, "magnetic_order": "none"}, "notes_on_the_results": {"notes": ["At Sb, a coarser mesh of k-points changes the quadrupole coupling by 0.11 mm/s.", "By Löwdin's projections, Sb's valence shell holds 1.51 s and 3.87 p electrons, of which the p orbital along the axis of Vzz holds 1.29 electrons, and the two across it 1.29 each on average. These counts move charge from anions to cations, so they compare only between sites with like neighbours, and to about 0.03 electron. In our tests an imbalance of under 0.2 electron followed the gradient poorly. In a few test crystals an s electron was worth about −19 mm/s of shift, and a p electron +1."]}, "run_times": {"this_property": ["r²SCAN+rVV10 single point with electric field gradients, 2 runs (16 atoms): 17 s (192 k-points) and 26 s (432 k-points) on 16 vCPUs (AMD EPYC).", "r²SCAN+rVV10 single point (16 atoms, 192 k-points): 33 s on 16 vCPUs (AMD EPYC).", "Together these used 20 vCPU-minutes."]}}